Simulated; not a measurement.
{"formula": "MgTiWO6", "space_group": "P-31c", "property": "band gap under pressure", "method": {"name": "r²SCAN, from cells of slightly less and more volume with the shape and atoms relaxed, at 0 K", "program": "dft", "known_error": "In our tests of r²SCAN on nine mostly stiff crystals without moments, the gap's dE/d ln V was on average 1.0 eV from the measured one and its dE/dP 7 meV per GPa, though a soft crystal's error per GPa can be many times that."}, "notes": ["The slopes leave out spin–orbit coupling, which can change them.", "The remaining notes are on the crystal's structure and ground state.", "In a wide-gap oxide of Ti, V, Nb, Ta, Mo or W, the gap in r²SCAN is typically 0 to 15% below the measured edge of absorption, by our tests."], "caution": "Some of these results are doubtful; see the notes after them.", "structure": {"cell": {"a": 5.034, "c": 9.008}, "sites": [["Mg", "2b", 0, 0, 0], ["Ti", "2c", "1/3", "2/3", 0.25], ["W", "2d", "2/3", "1/3", 0.25], ["O", "12i", 0.0059, 0.3557, 0.6345]], "relaxed_in": "r²SCAN", "starting_structure": "a calculated one from the Alexandria database"}, "values": {"gap_slope_with_pressure_meV_per_GPa": -7.1, "gap_slope_with_log_volume_eV": 0.92, "least_direct_gap_slope_with_log_volume_eV": 0.39, "hydrostatic_bulk_modulus_GPa": 130}, "ground_state": {"method": "r²SCAN", "program": "dft", "energy_above_hull_meV_per_atom": 83, "band_gap_eV": 3.34, "band_gap_with_spin_orbit_eV": 3.3, "magnetic_order": "none"}, "notes_on_the_results": {"notes": ["With 2% less and more volume (steps of 0.02 in ln V), and the shape and atoms relaxed, the pressure changes by +2.74 and −2.46 GPa, which is a bulk modulus of 130 GPa. Each 1% of volume changes a by 0.19% and c by 0.62%.", "The r²SCAN gap changes by −21 meV when squeezed and by +16 meV when stretched, so dE/d ln V is 0.92 eV and dE/dP is −7.1 meV per GPa.", "The least direct gap changes by −10 meV when squeezed and by +6 meV when stretched, so its dE/d ln V is 0.39 eV and its dE/dP is −3.0 meV per GPa.", "A slope of under 1 eV in the volume is within the method's error, so even its sign is unsure."]}, "run_times": {"this_property": ["r²SCAN relaxation in a fixed cell, 5 runs (18 atoms, 256 k-points): from 7 s (2 steps) to 13 s (3 steps) on 16 vCPUs (AMD EPYC), summing to 52 s.", "r²SCAN single point with band energies, 3 runs (18 atoms, bands at 27 k-points): from 11 s to 13 s (both of those: 48 k-points) on 4 vCPUs (AMD EPYC), summing to 36 s.", "Together these used 16 vCPU-minutes."]}}